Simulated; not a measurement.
{"material": "amorphous Sn₃₄Al₃₂In₂₀Ga₁₄ oxide", "nominal_atomic_percent": {"Al": 11.99, "Ga": 5.24, "In": 7.49, "O": 62.55, "Sn": 12.73}, "how_its_cells_were_made": "The learned potential PET-MAD-S 1.6 cooled 6 melts of about 99 atoms (starting temperature 3300 to 3800 K) at 73 to 85 K/ps, with its pressure corrected to DFT's, to 45% of their starting temperature, and then to 300 K in a few ps. VASP, in r²SCAN+rVV10 without spin, then relaxed each glass's atoms and volume at 0 K. Springs kept the hot anions from pairing. So fast a quench leaves more disorder than a real glass has, and the composition may really crystallise or unmix.", "cells": 6, "density": {"method": "The volume that VASP's r²SCAN+rVV10 gave after the learned potential's quench.", "known_error": "It was 4% from the measured density (root mean square) in 45 oxide glasses and dense films.", "g_per_cm3": 5.6}, "thermal_conductivity": {"method": "Calculated by the harmonic theory of Allen and Feldman, in r²SCAN+rVV10 without spin, by our plane-wave PAW DFT code. That relaxed each cell's atoms again at its volume, to 0.003 eV/Å, and found its force constants by perturbation theory, at 500 eV and Γ. They were interpolated to 4×4×4 wavevectors, with the long-ranged forces of the Born charges. A mode's diffusivity sums its couplings to the others by the heat flux, and we gave that sum's delta function a Gaussian's standard deviation of 1.2 to 1.3 meV, which is four spacings of the lower half of the modes. The modes have Bose–Einstein statistics, and the structure is frozen at every temperature. Anharmonicity, the long free paths of sound waves, any electrons' heat and a film's interfaces are left out.", "known_error": "It usually reads low, and it failed its check on films. For about 55 bulk oxide glasses at room temperature, it gave a median 0.8 of the measured value, and 0.65 to 1.1 for eight in ten. About a quarter of those were measured as diffusivities, which we multiplied by our own heat capacities. For 19 oxide and nitride films the median was 0.8 too, but that range was 0.5 to 1.6, and it predicted the changes between one laboratory's films no better than assuming none. In–Zn and In–Ga–Zn oxides read 0.45 to 0.75, and no oxide of Hf or Zr could be checked. Other temperatures are nearly unchecked, and the cold values can be much lower still, as Si₃N₄'s was at 100 K.", "numerical_tests": "In tests on three to fourteen oxide cells each, other k-points, a higher cutoff or HSE06 moved the value at 300 K by under 2%. Twice the atoms moved Al₂O₃'s by 2%, and SiO₂'s by −1 ± 8%. VASP's force constants, with our own sum, agreed within 3% in two cells.", "cautions": ["Some of these results are doubtful; see the notes after them."], "at_300_k_w_per_m_k": 0.844, "its_standard_error_over_the_cells": 0.006, "by_cell_at_300_k_w_per_m_k": {"1": 0.862, "2": 0.818, "3": 0.846, "4": 0.833, "5": 0.851, "6": 0.852}, "thermal_diffusivity_at_300_k_mm2_per_s": 0.339, "by_temperature_w_per_m_k": {"100 K": 0.42, "150 K": 0.581, "200 K": 0.698, "250 K": 0.783, "300 K": 0.844, "400 K": 0.92, "500 K": 0.963, "600 K": 0.989}, "notes_on_the_results": {"cautions": ["In cell 3, some interpolated modes away from Γ are imaginary, and are left out."]}}, "minimum_thermal_conductivity": {"method": "Cahill and Pohl's formula, for comparison, with the speeds of sound from Voigt's averages of VASP's r²SCAN+rVV10 elastic constants. For those a learned potential proposed how the ions follow a strain.", "known_error": "For about 75 oxides and nitrides, the value at 300 K was a median 1.0 times the measured one, and 0.7 to 1.6 for eight in ten. Such cells' Young's moduli average about a fifth under the measured ones, so the speeds are probably a tenth low.", "longitudinal_and_transverse_speeds_km_per_s": [5.74, 3.0], "at_300_k_w_per_m_k": 1.1, "at_high_temperature_w_per_m_k": 1.2}, "thermodynamics": {"method": "Our harmonic sums over the same r²SCAN+rVV10 modes of our DFT code, at constant volume.", "known_error": "They weren't checked against measurements. They leave out anharmonicity, expansion, the glass transition and the configurational entropy.", "heat_capacity_j_per_g_k": {"100 K": 0.171, "150 K": 0.264, "200 K": 0.341, "250 K": 0.4, "300 K": 0.445, "400 K": 0.503, "500 K": 0.538, "600 K": 0.559}, "vibrational_entropy_at_300_k_j_per_k_and_mole_of_atoms": 18.0, "zero_point_energy_mev_per_atom": 74.4}, "vibrations": {"method": "Our sums over the same harmonic r²SCAN+rVV10 modes and Allen–Feldman diffusivities of our DFT code, with the cells pooled. A participation ratio is 1 where all atoms share a mode's energy equally.", "known_error": "They weren't checked against measurements. In four cells of various glasses, VASP's wavenumbers agreed within about 5 cm⁻¹ (root mean square). So small a cell describes the lowest band poorly, and overstates a localised mode's participation ratio.", "columns": ["per cent of the modes", "their mean diffusivity in mm²/s", "per cent of the conductivity at 300 K", "their mean participation ratio at Γ", "per cent of the infrared intensity at Γ, by the Born charges of every cell"], "by_wavenumber_per_cm": {"0 to 50": [0.9, 1.392, 4.9, 0.19, 0.1], "50 to 100": [6.2, 0.535, 13.4, 0.22, 0.9], "100 to 150": [8.6, 0.452, 15.5, 0.27, 1.7], "150 to 200": [8.4, 0.409, 13.3, 0.36, 3.0], "200 to 250": [8.3, 0.345, 10.6, 0.39, 5.3], "250 to 300": [7.6, 0.312, 8.4, 0.4, 6.3], "300 to 350": [6.8, 0.271, 6.2, 0.39, 6.1], "350 to 400": [6.1, 0.256, 4.9, 0.35, 6.3], "400 to 450": [6.3, 0.251, 4.6, 0.33, 7.9], "450 to 500": [6.3, 0.249, 4.2, 0.32, 8.3], "500 to 550": [6.0, 0.248, 3.6, 0.31, 12.0], "550 to 600": [5.8, 0.241, 3.2, 0.27, 11.6], "600 to 650": [5.5, 0.235, 2.6, 0.26, 9.7], "650 to 700": [4.8, 0.221, 1.9, 0.22, 5.8], "700 to 750": [4.5, 0.183, 1.3, 0.17, 4.6], "750 to 800": [3.4, 0.153, 0.8, 0.13, 4.2], "800 to 850": [2.6, 0.124, 0.4, 0.09, 3.5], "850 to 900": [1.2, 0.078, 0.1, 0.05, 1.7], "900 to 950": [0.5, 0.036, 0.0, 0.04, 0.9], "950 to 1000": [0.1, 0.021, 0.0, 0.02, 0.2]}}, "dielectric_response": {"method": "Perturbation theory in r²SCAN+rVV10 by our DFT code, on a shifted 2×2×2 mesh, with the ions' part from the harmonic modes at Γ. One soft mode can dominate that part in a cell, so these are medians over every cell.", "known_error": "These weren't themselves checked against measurements. In 356 oxide cells both constants were a median 2% above those of a method in VASP, whose static constant erred by about 25% against measured oxides. That one was 1.6 to 1.8 times too high for five of nine films with much La or Zr, and only 0.4 to 0.6 of the four highest measured constants, those of Nb₂O₅, SrTa₂O₆, LaLuO₃ and a bismuth borate.", "electronic_dielectric_constant": 3.78, "static_dielectric_constant": 12.7, "mean_born_charges_e": {"Al": 2.92, "Ga": 2.96, "In": 3.28, "O": -2.01, "Sn": 4.0}}, "run_times": ["r²SCAN+rVV10 relaxation, perturbation theory with a field and Allen–Feldman sums in our DFT code, 6 runs (96 to 101 atoms): 442 to 551 s each on 16 vCPUs (AMD EPYC)."]}